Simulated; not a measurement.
{"formula": "NbPt2Cu", "space_group": "Pmmn", "property": "Bader charges", "method": {"name": "r²SCAN, with Bader's analysis of the density", "program": "our DFT code", "known_error": "In our tests on over 100 crystals, our DFT code's and VASP's mean charges of an element differed by 0.01 e in the median, and by about 0.3 e at most, in perchlorates, where our DFT code's match a calculation with all the electrons."}, "notes": ["A Bader charge is not an oxidation state: in a salt it's usually smaller, and in an alloy it also counts how the atoms share the space.", "Our own script averages the atoms' charges, and gives any maximum of the density on a bond between two like atoms of a non-metal or metalloid to those atoms.", "Electrons between the atoms, as in an electride, count as an atom's unless the density has a maximum there.", "The values leave out spin–orbit coupling."], "values": {"mean_charges_e": {"Nb": 1.62, "Pt": -0.87, "Cu": 0.11}, "mean_basin_volumes_Å3": {"Nb": 12.0, "Pt": 18.2, "Cu": 11.1}}, "structure": {"origin_choice": 2, "cell": {"a": 4.558, "b": 5.495, "c": 4.748}, "sites": [["Nb", "2a", 0.25, 0.25, 0.1594], ["Pt", "4e", 0.25, 0.5014, 0.6809], ["Cu", "2b", 0.25, 0.75, 0.1788]], "relaxed_in": "r²SCAN", "starting_structure": "a calculated one from the Open Quantum Materials Database"}, "ground_state": {"method": "r²SCAN", "program": "our DFT code", "energy_above_hull_meV_per_atom": 0, "magnetic_order": "none"}, "run_times": {"this_property": ["Our DFT code, r²SCAN single point with Bader charges (8 atoms, 784 k-points): 46 s on 4 vCPUs (AMD EPYC)."]}}